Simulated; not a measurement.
{"formula": "SrZnGe", "space_group": "P6_3/mmc", "property": "plasma frequency and Fermi velocity", "method": {"name": "r²SCAN", "program": "The DFT code and BoltzTraP2 26.3.1", "known_error": "In our tests on 28 metals, its plasma frequencies missed the measured ones by 13% in the median and were mostly too high, most of all in the magnets Fe and FeSn, at 1.7 and 2.6 times the measured."}, "notes": ["BoltzTraP2 interpolated the bands from 288 irreducible k-points. The sums over the Fermi surface are at 300 K, without spin–orbit coupling. The plasma frequency is Drude's, unscreened. All electrons are taken to have one mean free path λ, which isn't calculated. Correlations that make electrons heavier are left out."], "caution": "Some of these results are doubtful; see the notes after them.", "values": {"plasma_frequency_eV": 1.39, "rms_fermi_velocity_1e5_m_per_s": 3.46, "resistivity_times_mean_free_path_1e-16_ohm_m2": 112, "lowest_plasma_frequency_eV": 0.74, "highest_plasma_frequency_eV": 1.62, "resistivity_times_mean_free_path_along_best_axis_1e-16_ohm_m2": 85.9, "resistivity_times_mean_free_path_along_worst_axis_1e-16_ohm_m2": 280}, "structure": {"cell": {"a": 4.339, "c": 8.992}, "sites": [["Sr", "2a", 0, 0, 0], ["Zn", "2c", "1/3", "2/3", 0.25], ["Ge", "2d", "1/3", "2/3", 0.75]], "relaxed_in": "r²SCAN", "starting_structure": "a calculated one from the Open Quantum Materials Database"}, "ground_state": {"method": "r²SCAN", "program": "dft", "energy_above_hull_meV_per_atom": 0, "magnetic_order": "none"}, "notes_on_the_results": {"notes": ["The plasma frequency is 1.62 eV in the ab plane and 0.74 along c, with a root mean square of 1.39. On their own k-mesh, these sums have 0.15 states per eV and atom at the Fermi level.", "The resistivity times λ is 85.9 × 10⁻¹⁶ Ω m² in the ab plane and 280 along c, with a harmonic mean of 112.", "In this method it has few carriers, whose number rests on a slight overlap of the bands, so these figures are only rough.", "The remaining notes are on the crystal's structure and ground state.", "Learned potentials relaxed some other structures of this formula and put them higher, and DFT didn't calculate them, so one may still be lower."]}, "run_times": {"this_property": ["r²SCAN single point with band energies, 2 runs (6 atoms, 405 k-points): 12 s (bands at 64 k-points) and 18 s (bands at 135 k-points) on 4 vCPUs (AMD EPYC).", "r²SCAN single point with band energies, 3 runs (6 atoms, 405 k-points): from 10 s (bands at 320 k-points) to 11 s (bands at 288 k-points) on 16 vCPUs (AMD EPYC), summing to 32 s.", "BoltzTraP2, band interpolation and Boltzmann transport, 3 runs (6 atoms, 6 bands): from 5 s (64 irreducible k-points) to 5 s (288 irreducible k-points) on 4 vCPUs (AMD EPYC), summing to 15 s.", "Together these used 12 vCPU-minutes."]}}